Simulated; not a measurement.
{"formula": "RbLiRuF6", "space_group": "P312", "property": "refractive index and optical absorption", "method": {"name": "r²SCAN by independent particles, moved to HSE06's gap, without excitons, local fields, phonons or spin–orbit coupling", "program": "dft", "known_error": "We have no test on magnets, and in our tests on 54 other crystals with direct gaps over 1.2 eV, it missed the refractive index measured below the gap by 3% on average."}, "notes": ["The onsets share the error of HSE06's gap. In our one test on a magnet of a 4d or 5d metal HSE06's gap was about 2 eV wider than the measured one, and in 44 magnetic insulators of 3d metals it missed by 0.7 eV on average.", "Coordinates of k are in the reciprocal axes of the conventional cell.", "The remaining notes are on the crystal's structure and ground state.", "r²SCAN can choose the wrong magnetic order, or give one to a crystal that really has none."], "caution": "Some of these results are doubtful; see the notes after them.", "values": {"refractive_index_at_long_wavelengths": 1.5, "electronic_permittivity": 2.26, "refractive_index_at_589_nm": 1.52, "refractive_index_at_589_nm_by_polarisation": {"across c": 1.53, "along c": 1.51}, "birefringence_at_long_wavelengths": 0.012, "birefringence_at_589_nm": 0.016, "abbe_number": null, "onset_of_direct_absorption_at_1_per_μm_eV": 2.57, "onset_above_band_gap_eV": 0.01, "onset_of_direct_absorption_at_10_per_μm_eV": 6.54, "direct_absorption_at_589_nm_per_μm": 0, "efficiency_of_an_ideal_solar_cell_0.5_μm_thick_by_direct_absorption_percent": 2.2}, "structure": {"cell": {"a": 5.264, "c": 6.126}, "sites": [["Rb", "1a", 0, 0, 0], ["Li", "1d", "1/3", "2/3", 0.5], ["Ru", "1f", "2/3", "1/3", 0.5], ["F", "6l", 0.3761, 0.0145, 0.6737]], "relaxed_in": "r²SCAN", "starting_structure": "a calculated one from the Alexandria database"}, "ground_state": {"method": "r²SCAN", "program": "dft", "energy_above_hull_meV_per_atom": 28, "magnetic_order": "ferromagnetic", "kind_of_order_is_decided_in_this_method": false}, "notes_on_the_results": {"notes": ["Every transition is moved up by 1.84 eV, which makes the least direct gap 2.56 eV, as in HSE06. That is also its band gap.", "The transition across r²SCAN's least direct gap, at a point near k = (0.33, 0.33, 0.4), is forbidden or nearly so: its Kane energy 2|p|²/m is under 0.01 eV. No transition at that point up to 3.0 eV higher has a mean Kane energy of 1 eV.", "Some polarisation reaches 1 per μm at 2.56 eV, but from 2.68 to 5.92 eV none does, and only at 5.94 eV do they all. By axis, it is first reached at 2.56 eV across c and 5.93 eV along c. In between, the strongest absorption falls back to 0.00 per μm, at 2.86 eV.", "Up to 10 eV, the mean ε₂, smoothed by 0.1 eV, has peaks of 3.6 at 6.7 eV, 0.42 at 7.7 eV, 2.6 at 8.8 eV and 3.7 at 9.6 eV.", "The mean index rises by 0.0589 from 656 to 486 nm, for an Abbe number of 8.8, which doesn't count, since the crystal absorbs at or near those wavelengths.", "Sunlight (AM1.5G) offers 5.5 mA/cm² above the band gap of 2.56 eV, of which a film 500 nm thick on a mirror, with no reflection at its front, absorbs 1.1. With only the radiative loss of a perfect absorber with that gap, a film's efficiency would be 2.2%. That is as uncertain as the absorption near the edge.", "The shift exceeds the gap that it corrects, so the strength of the absorption near the edge is uncertain. Where that absorption is strong, the index is uncertain too, even at long wavelengths. In a magnet one shift for all transitions is crude, and those within an ion's own shell, which colour many such crystals, are missing.", "A weaker band lies below the main absorption, and the onset at 1 per μm may be either's.", "The remaining notes are on the crystal's structure and ground state.", "The magnetic order is undecided, since the lowest states are too close to rank with confidence.", "Without a U, the gap in r²SCAN of a compound with moments on an open d shell can be several times too narrow.", "The ground state leaves out spin–orbit coupling, which is strong on Ru, and can change or remove the moments, and with them the order and any gap."]}, "run_times": {"this_property": ["HSE06 single point with band energies (9 atoms, 4×4×4 k-mesh, bands at 2 k-points, spin-polarised): 37 s on 16 vCPUs (Intel Xeon).", "r²SCAN single point with independent-particle optics (9 atoms, 294 k-points, 72 bands, k·p interpolation between the k-points, spin-polarised): 88 s on 4 vCPUs (Intel Xeon).", "r²SCAN single point with independent-particle optics (9 atoms, 294 k-points, 1 k-point for the optics, 18 empty bands, spin-polarised): 63 s on 4 vCPUs (Intel Xeon).", "Together these used 20 vCPU-minutes."]}}